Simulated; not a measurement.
{"formula": "Na3FeF6", "space_group": "P2_1/c", "property": "electronic permittivity and Born charges", "method": {"name": "HSE06 perturbation theory, with the ions held, on the structure from r²SCAN+U (U = 2.5 eV on Fe), in its magnetic order and averaged over that order's domains", "program": "dft", "known_error": "In our tests of HSE06 on 15 magnetic insulators, beside four in which it gave no value or didn't finish, the electronic permittivity was typically 6% from the measured one, and no crystal's mean error was much over 10%, except in two compounds of Eu, whose values were 20 and 51% too high."}, "notes": ["The indices and the reflectance, at normal incidence, hold well below the gap and above the vibrations, and the polarisability is by Clausius and Mossotti's relation. A single permittivity is a mean over directions, and the single index and the reflectance follow from the mean electronic permittivity. The principal indices are listed lowest first, and the birefringence is their spread.", "Tensors have x along a and y in the plane of a and b, and a Born tensor is that of the atom at its site's listed position, with a row for each direction of the field. An element's sites are numbered in the structure's order.", "The structure's stability wasn't tested in HSE06.", "The remaining notes are on the crystal's structure and ground state.", "In our tests on five chlorides and bromides, the gap in r²SCAN with a U was up to 1.5 eV too narrow. We have tested no fluoride, whose gap may be several eV too narrow.", "r²SCAN+U can choose the wrong magnetic order, or give one to a crystal that really has none."], "caution": "The crystal's structure or ground state is in some doubt; see the notes after the results.", "values": {"electronic_permittivity": 2.01, "refractive_index": 1.42, "principal_refractive_indices": [1.415, 1.416, 1.421], "birefringence": 0.006, "reflectance_below_the_gap": 0.03, "electronic_polarisability_Å3_per_formula_unit": 7.41, "electronic_permittivity_tensor": [[2.01, 0, 0.01], [0, 2.0, 0], [0.01, 0, 2.01]], "born_charges_e": [{"site": "Na1", "mean": 1.12, "tensor": [[1.1, 0.05, -0.07], [-0.05, 1.14, 0.01], [0.07, 0.04, 1.12]]}, {"site": "Na2", "mean": 1.08, "tensor": [[1.08, 0.01, 0.04], [0.04, 1.07, 0.02], [-0.01, 0.07, 1.08]]}, {"site": "Fe", "mean": 3.11, "tensor": [[3.14, 0.04, 0.05], [-0.01, 3.09, -0.04], [0.02, 0.01, 3.1]]}, {"site": "F1", "mean": -1.06, "tensor": [[-1.32, 0.32, -0.12], [0.33, -1.02, 0.11], [-0.12, 0.08, -0.85]]}, {"site": "F2", "mean": -1.07, "tensor": [[-0.99, -0.3, -0.14], [-0.3, -1.35, -0.21], [-0.14, -0.21, -0.88]]}, {"site": "F3", "mean": -1.06, "tensor": [[-0.9, -0.03, 0.23], [0, -0.81, 0.14], [0.23, 0.13, -1.46]]}]}, "structure": {"cell": {"a": 5.453, "b": 5.727, "c": 9.543, "beta": 124.14}, "sites": [["Na", "2a", 0, 0, 0], ["Na", "4e", 0.2237, 0.0622, 0.7437], ["Fe", "2d", 0.5, 0, 0.5], ["F", "4e", 0.1565, 0.1786, 0.4459], ["F", "4e", 0.2562, 0.7193, 0.4252], ["F", "4e", 0.3945, 0.0589, 0.2717]], "relaxed_in": "r²SCAN+U (U = 2.5 eV on Fe)", "starting_structure": "a measured one from the Crystallography Open Database"}, "ground_state": {"method": "r²SCAN+U", "program": "dft", "energy_above_hull_meV_per_atom": 0, "magnetic_order": "antiferromagnetic", "kind_of_order_is_decided_in_this_method": false}, "notes_on_the_results": {"notes": ["The remaining notes are on the crystal's structure and ground state.", "The crystal's relaxation began in space group P2_1 with 20 atoms in the primitive cell, and ended within 0.03 Å of the higher symmetry of space group P2_1/c.", "The magnetic order is undecided, since the lowest states are too close to rank with confidence."]}, "run_times": {"this_property": ["HSE06 single point (20 atoms, 12 k-points, spin-polarised): 28 s on 16 vCPUs (AMD EPYC).", "HSE06 DFPT permittivity and Born charges with their ground state (20 atoms, 12 k-points, further k-points of its own for the field's response, spin-polarised): 6.0 min on 16 vCPUs (AMD EPYC).", "Together these used 1.7 vCPU-hours."]}}